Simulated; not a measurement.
{"formula": "C6H4KN3O3S", "space_group": "P2_12_12_1", "property": "phonon spectrum", "method": {"name": "harmonic phonons by finite displacements in r²SCAN+rVV10", "program": "The DFT code for the forces and phonopy 4.13 for the interpolation, with our own scripts for the force constants and sums", "known_error": "In our tests of r²SCAN on insulators without moments, the highest optical frequency at Γ, without any longitudinal shift, was typically 1.3% from the measured one (91 crystals) and the entropy at 298 K 1.2% (62), with nine in ten within about 6 and 4%, but one soft polar mode was 30% too low."}, "notes": ["The force constants are from frozen waves at 8 distinct wavevectors, on a superlattice that is at least 10 Å across.", "The LO–TO splitting is from Born charges and ε∞ found by perturbation theory with r²SCAN.", "The sums over the modes are given whether or not the crystal survives to each temperature, and leave out anharmonicity and thermal expansion.", "An instability between the calculated wavevectors could be missed, as could a weak one to a uniform strain.", "The Debye temperature is that of a Debye spectrum with the same mean frequency, and can lie far from the usual one, which rests on the sound waves.", "The dispersion's lines are in the reciprocal axes of the conventional cell, and run from Γ up to the wave that doubles the primitive cell. A point with * is interpolated, which is least sure for the lowest branches, and can make a real mode imaginary. At ζ = 0 the longitudinal modes have their shift for that direction. Only the lowest and the highest modes are listed, and … stands for the rest.", "Wavevectors q are in the reciprocal axes of the conventional cell.", "The remaining notes are on the crystal's structure and ground state.", "The gap in r²SCAN+rVV10 is typically 20 to 30% too narrow, by our tests."], "caution": "Some of these results are doubtful; see the notes after them.", "structure": {"cell": {"a": 5.38, "b": 7.858, "c": 19.03}, "sites": [["K", "4a", 0.0093, 0.1745, 0.2321], ["C", "4a", 0.0596, 0.5358, 0.4512], ["C", "4a", 0.0687, 0.0471, 0.9275], ["C", "4a", 0.1023, 0.5866, 0.52], ["C", "4a", 0.1565, 0.9455, 0.0648], ["C", "4a", 0.171, 0.0924, 0.5124], ["C", "4a", 0.2146, 0.0412, 0.4437], ["O", "4a", 0.0187, 0.795, 0.6597], ["O", "4a", 0.2173, 0.053, 0.7981], ["O", "4a", 0.2291, 0.5256, 0.6791], ["N", "4a", 0.0953, 0.6789, 0.8274], ["N", "4a", 0.094, 0.1436, 0.6518], ["N", "4a", 0.1913, 0.8947, 0.1357], ["H", "4a", 0.0034, 0.1627, 0.5249], ["H", "4a", 0.0805, 0.0687, 0.4028], ["H", "4a", 0.1933, 0.5668, 0.4105], ["H", "4a", 0.2691, 0.6577, 0.5326], ["S", "4a", 0.0047, 0.1092, 0.8397]], "relaxed_in": "r²SCAN+rVV10", "starting_structure": "a measured one from the Crystallography Open Database"}, "values": {"has_imaginary_modes": null, "highest_frequency_cm-1": 3182, "optical_frequencies_at_gamma_cm-1": [30, 41, 47, 48, 58, 59, 66, 73, 76, 78, 79, 80, 83, 84, 84, 85, 88, 90, 94, 99, 105, 106, 108, 109, 112, 116, 119, 129, 130, 132, 138, 140, 142, 144, 146, 152, 153, 155, 158, 161, 166, 170, 170, 173, 178, 179, 179, 180, 180, 195, 198, 200, 202, 249, 253, 255, 256, 289, 290, 291, 291, 349, 349, 352, 354, 395, 395, 395, 397, 418, 419, 419, 420, 433, 433, 433, 433, 506, 507, 511, 513, 528, 530, 531, 531, 542, 542, 543, 543, 552, 552, 553, 553, 567, 568, 568, 570, 640, 641, 641, 641, 644, 649, 651, 657, 722, 722, 726, 726, 742, 743, 743, 745, 840, 840, 843, 843, 852, 852, 854, 854, 864, 864, 873, 874, 978, 978, 980, 980, 1001, 1002, 1003, 1003, 1020, 1021, 1022, 1023, 1047, 1048, 1049, 1052, 1124, 1124, 1126, 1132, 1138, 1138, 1138, 1138, 1165, 1166, 1167, 1168, 1198, 1198, 1204, 1204, 1204, 1205, 1206, 1208, 1214, 1215, 1222, 1225, 1326, 1326, 1328, 1328, 1328, 1330, 1332, 1332, 1359, 1359, 1359, 1359, 1431, 1431, 1434, 1434, 1514, 1516, 1519, 1519, 1600, 1600, 1602, 1602, 1617, 1618, 1618, 1619, 2234, 2235, 2235, 2241, 3158, 3158, 3159, 3159, 3170, 3170, 3170, 3170, 3175, 3175, 3176, 3176, 3182, 3182, 3182, 3182], "frequencies_at_zone_boundary_cm-1": {"q = (0, 0, 1/2)": [16, 16, 21, 21, 45, 45, 60, 60, 62, 62, 71, 71, 79, 79, 80, 80, 82, 82, 86, 86, 90, 90, 104, 104, 108, 108, 115, 115, 116, 116, 132, 132, 137, 137, 141, 141, 146, 146, 153, 153, 158, 158, 166, 166, 169, 169, 174, 174, 180, 180, 182, 182, 198, 198, 199, 199, 251, 251, 256, 256, 290, 290, 292, 292, 351, 351, 351, 351, 395, 395, 397, 397, 418, 418, 420, 420, 433, 433, 433, 433, 506, 506, 512, 512, 530, 530, 533, 533, 542, 542, 543, 543, 552, 552, 553, 553, 567, 567, 569, 569, 641, 641, 641, 641, 650, 650, 656, 656, 724, 724, 726, 726, 743, 743, 745, 745, 840, 840, 843, 843, 852, 852, 854, 854, 864, 864, 874, 874, 978, 978, 980, 980, 1002, 1002, 1003, 1003, 1022, 1022, 1023, 1023, 1048, 1048, 1052, 1052, 1124, 1124, 1133, 1133, 1138, 1138, 1138, 1138, 1166, 1166, 1167, 1167, 1198, 1198, 1204, 1204, 1204, 1204, 1207, 1207, 1214, 1214, 1225, 1225, 1326, 1326, 1328, 1328, 1330, 1330, 1333, 1333, 1359, 1359, 1359, 1359, 1431, 1431, 1434, 1434, 1516, 1516, 1519, 1519, 1600, 1600, 1602, 1602, 1617, 1617, 1619, 1619, 2235, 2235, 2241, 2241, 3158, 3158, 3159, 3159, 3170, 3170, 3170, 3170, 3175, 3175, 3176, 3176, 3182, 3182, 3182, 3182], "q = (0, 1/2, 0)": [38, 38, 52, 52, 54, 54, 63, 63, 64, 64, 69, 69, 73, 73, 79, 79, 84, 84, 91, 91, 95, 95, 101, 101, 107, 107, 115, 115, 119, 119, 125, 125, 125, 125, 131, 131, 145, 145, 149, 149, 155, 155, 165, 165, 171, 171, 174, 174, 181, 181, 187, 187, 196, 196, 202, 202, 250, 250, 257, 257, 289, 289, 291, 291, 349, 349, 353, 353, 394, 394, 398, 398, 418, 418, 420, 420, 433, 433, 434, 434, 509, 509, 510, 510, 528, 528, 530, 530, 543, 543, 544, 544, 553, 553, 554, 554, 568, 568, 572, 572, 641, 641, 641, 641, 646, 646, 650, 650, 722, 722, 726, 726, 742, 742, 744, 744, 840, 840, 843, 843, 852, 852, 857, 857, 866, 866, 873, 873, 979, 979, 979, 979, 1002, 1002, 1002, 1002, 1020, 1020, 1023, 1023, 1046, 1046, 1049, 1049, 1124, 1124, 1127, 1127, 1138, 1138, 1138, 1138, 1166, 1166, 1166, 1166, 1203, 1203, 1204, 1204, 1206, 1206, 1208, 1208, 1222, 1222, 1226, 1226, 1327, 1327, 1327, 1327, 1328, 1328, 1332, 1332, 1359, 1359, 1359, 1359, 1432, 1432, 1433, 1433, 1516, 1516, 1518, 1518, 1601, 1601, 1601, 1601, 1616, 1616, 1619, 1619, 2234, 2234, 2239, 2239, 3158, 3158, 3159, 3159, 3170, 3170, 3170, 3170, 3175, 3175, 3176, 3176, 3182, 3182, 3182, 3182], "q = (1/2, 0, 0)": [44, 44, 57, 57, 64, 64, 66, 66, 71, 71, 76, 76, 78, 78, 83, 83, 89, 89, 94, 94, 104, 104, 106, 106, 109, 109, 120, 120, 121, 121, 123, 123, 130, 130, 133, 133, 138, 138, 145, 145, 157, 157, 166, 166, 169, 169, 176, 176, 178, 178, 181, 181, 197, 197, 203, 203, 256, 256, 259, 259, 288, 288, 290, 290, 351, 351, 354, 354, 397, 397, 398, 398, 418, 418, 419, 419, 423, 423, 424, 424, 512, 512, 513, 513, 526, 526, 528, 528, 543, 543, 543, 543, 554, 554, 555, 555, 573, 573, 574, 574, 641, 641, 642, 642, 645, 645, 647, 647, 723, 723, 726, 726, 744, 744, 745, 745, 841, 841, 842, 842, 848, 848, 848, 848, 868, 868, 868, 868, 986, 986, 986, 986, 996, 996, 996, 996, 1020, 1020, 1021, 1021, 1045, 1045, 1046, 1046, 1124, 1124, 1125, 1125, 1139, 1139, 1139, 1139, 1164, 1164, 1165, 1165, 1194, 1194, 1202, 1202, 1206, 1206, 1208, 1208, 1229, 1229, 1250, 1250, 1325, 1325, 1326, 1326, 1332, 1332, 1332, 1332, 1361, 1361, 1361, 1361, 1431, 1431, 1431, 1431, 1515, 1515, 1516, 1516, 1601, 1601, 1601, 1601, 1617, 1617, 1617, 1617, 2245, 2245, 2248, 2248, 3158, 3158, 3159, 3159, 3171, 3171, 3171, 3171, 3175, 3175, 3176, 3176, 3182, 3182, 3182, 3182], "q = (1/2, 1/2, 0)": [45, 45, 62, 62, 65, 65, 70, 70, 75, 75, 78, 78, 83, 83, 87, 87, 95, 95, 97, 97, 99, 99, 108, 108, 115, 115, 116, 116, 121, 121, 122, 122, 128, 128, 128, 128, 136, 136, 137, 137, 154, 154, 166, 166, 170, 170, 173, 173, 180, 180, 181, 181, 198, 198, 203, 203, 256, 256, 259, 259, 288, 288, 290, 290, 351, 351, 354, 354, 397, 397, 398, 398, 418, 418, 419, 419, 423, 423, 423, 423, 512, 512, 513, 513, 526, 526, 528, 528, 543, 543, 543, 543, 554, 554, 554, 554, 573, 573, 573, 573, 641, 641, 641, 641, 646, 646, 647, 647, 723, 723, 726, 726, 744, 744, 745, 745, 841, 841, 841, 841, 850, 850, 850, 850, 868, 868, 868, 868, 986, 986, 986, 986, 996, 996, 996, 996, 1020, 1020, 1021, 1021, 1045, 1045, 1046, 1046, 1125, 1125, 1125, 1125, 1139, 1139, 1139, 1139, 1164, 1164, 1164, 1164, 1200, 1200, 1200, 1200, 1208, 1208, 1208, 1208, 1239, 1239, 1240, 1240, 1325, 1325, 1326, 1326, 1332, 1332, 1332, 1332, 1361, 1361, 1361, 1361, 1430, 1430, 1430, 1430, 1515, 1515, 1516, 1516, 1601, 1601, 1601, 1601, 1617, 1617, 1617, 1617, 2245, 2245, 2247, 2247, 3158, 3158, 3158, 3158, 3170, 3170, 3170, 3170, 3176, 3176, 3176, 3176, 3182, 3182, 3182, 3182], "q = (1/2, 0, 1/2)": [47, 47, 58, 58, 63, 63, 66, 66, 72, 72, 74, 74, 78, 78, 82, 82, 90, 90, 96, 96, 99, 99, 107, 107, 109, 109, 120, 120, 121, 121, 123, 123, 130, 130, 133, 133, 135, 135, 148, 148, 161, 161, 164, 164, 171, 171, 172, 172, 178, 178, 183, 183, 199, 199, 200, 200, 257, 257, 258, 258, 289, 289, 290, 290, 352, 352, 353, 353, 397, 397, 398, 398, 418, 418, 418, 418, 423, 423, 423, 423, 512, 512, 513, 513, 527, 527, 528, 528, 543, 543, 543, 543, 554, 554, 554, 554, 573, 573, 574, 574, 641, 641, 642, 642, 645, 645, 647, 647, 724, 724, 725, 725, 744, 744, 745, 745, 841, 841, 842, 842, 848, 848, 848, 848, 868, 868, 868, 868, 986, 986, 986, 986, 996, 996, 996, 996, 1020, 1020, 1021, 1021, 1045, 1045, 1046, 1046, 1124, 1124, 1125, 1125, 1139, 1139, 1139, 1139, 1164, 1164, 1165, 1165, 1194, 1194, 1202, 1202, 1206, 1206, 1208, 1208, 1229, 1229, 1250, 1250, 1325, 1325, 1326, 1326, 1332, 1332, 1332, 1332, 1361, 1361, 1361, 1361, 1430, 1430, 1431, 1431, 1515, 1515, 1516, 1516, 1601, 1601, 1601, 1601, 1617, 1617, 1617, 1617, 2246, 2246, 2247, 2247, 3159, 3159, 3159, 3159, 3170, 3170, 3171, 3171, 3175, 3175, 3175, 3175, 3182, 3182, 3182, 3182], "q = (0, 1/2, 1/2)": [48, 48, 50, 50, 54, 54, 57, 57, 67, 67, 70, 70, 75, 75, 76, 76, 84, 84, 88, 88, 95, 95, 100, 100, 108, 108, 114, 114, 118, 118, 124, 124, 127, 127, 131, 131, 146, 146, 149, 149, 158, 158, 163, 163, 172, 172, 172, 172, 182, 182, 187, 187, 198, 198, 200, 200, 250, 250, 257, 257, 289, 289, 290, 290, 350, 350, 352, 352, 395, 395, 398, 398, 419, 419, 419, 419, 433, 433, 434, 434, 509, 509, 510, 510, 528, 528, 530, 530, 543, 543, 544, 544, 553, 553, 553, 553, 568, 568, 572, 572, 641, 641, 641, 641, 647, 647, 649, 649, 723, 723, 725, 725, 742, 742, 744, 744, 840, 840, 843, 843, 852, 852, 857, 857, 866, 866, 873, 873, 979, 979, 979, 979, 1002, 1002, 1002, 1002, 1021, 1021, 1022, 1022, 1047, 1047, 1049, 1049, 1124, 1124, 1127, 1127, 1138, 1138, 1138, 1138, 1166, 1166, 1166, 1166, 1203, 1203, 1204, 1204, 1206, 1206, 1208, 1208, 1223, 1223, 1225, 1225, 1327, 1327, 1327, 1327, 1328, 1328, 1332, 1332, 1359, 1359, 1359, 1359, 1432, 1432, 1433, 1433, 1516, 1516, 1518, 1518, 1601, 1601, 1601, 1601, 1616, 1616, 1619, 1619, 2234, 2234, 2239, 2239, 3158, 3158, 3158, 3158, 3170, 3170, 3170, 3170, 3175, 3175, 3176, 3176, 3182, 3182, 3182, 3182], "q = (1/2, 1/2, 1/2)": [55, 55, 55, 55, 67, 67, 67, 67, 76, 76, 76, 76, 85, 85, 85, 85, 96, 96, 96, 96, 104, 104, 104, 104, 115, 115, 115, 115, 122, 122, 122, 122, 129, 129, 129, 129, 135, 135, 135, 135, 162, 162, 162, 162, 171, 171, 171, 171, 181, 181, 181, 181, 200, 200, 200, 200, 258, 258, 258, 258, 289, 289, 289, 289, 352, 352, 352, 352, 398, 398, 398, 398, 418, 418, 418, 418, 423, 423, 423, 423, 512, 512, 512, 512, 527, 527, 527, 527, 543, 543, 543, 543, 554, 554, 554, 554, 573, 573, 573, 573, 641, 641, 641, 641, 647, 647, 647, 647, 725, 725, 725, 725, 744, 744, 744, 744, 841, 841, 841, 841, 850, 850, 850, 850, 868, 868, 868, 868, 986, 986, 986, 986, 996, 996, 996, 996, 1020, 1020, 1020, 1020, 1046, 1046, 1046, 1046, 1125, 1125, 1125, 1125, 1139, 1139, 1139, 1139, 1164, 1164, 1164, 1164, 1200, 1200, 1200, 1200, 1208, 1208, 1208, 1208, 1239, 1239, 1239, 1239, 1325, 1325, 1325, 1325, 1332, 1332, 1332, 1332, 1361, 1361, 1361, 1361, 1430, 1430, 1430, 1430, 1515, 1515, 1515, 1515, 1601, 1601, 1601, 1601, 1617, 1617, 1617, 1617, 2246, 2246, 2246, 2246, 3158, 3158, 3158, 3158, 3170, 3170, 3170, 3170, 3176, 3176, 3176, 3176, 3182, 3182, 3182, 3182]}, "dispersion_cm-1": {"(ζ, 0, 0)": {"ζ = 0": [0, 0, 0, 30, 41, 47, 48, 58, 59, 66, 73, 76, 78, 79, 80, 83, 84, "…", 3176, 3182, 3182, 3182, 3182], "ζ = 1/4*": [20, 39, 44, 50, 51, 56, 60, 61, 67, 69, 71, 72, 73, 75, 80, "…", 3176, 3182, 3182, 3182, 3182], "ζ = 1/2": [44, 44, 57, 57, 64, 64, 67, 67, 71, 71, 76, 76, 79, 79, 83, 83, 89, 89, 94, 94, 104, 104, 106, 106, 109, 109, 120, 120, 121, 121, "…", 3171, 3171, 3171, 3171, 3175, 3175, 3175, 3175, 3182, 3182, 3182, 3182]}, "(0, ζ, 0)": {"ζ = 0": [0, 0, 0, 30, 41, 47, 48, 58, 59, 66, 73, 78, 79, 79, 80, 83, 84, "…", 3176, 3182, 3182, 3182, 3182], "ζ = 1/4*": [19, 28, 39, 46, 47, 50, 53, 57, 65, 69, 71, 71, 72, 77, 77, "…", 3176, 3176, 3182, 3182, 3182, 3182], "ζ = 1/2": [38, 38, 52, 52, 54, 54, 63, 63, 64, 64, 69, 69, 73, 73, 79, 79, 84, 84, 91, 91, 95, 95, 101, 101, 107, 107, 115, 115, 119, 119, "…", 3170, 3170, 3175, 3175, 3176, 3176, 3182, 3182, 3182, 3182]}, "(0, 0, ζ)": {"ζ = 0": [0, 0, 0, 30, 41, 47, 49, 58, 59, 66, 73, 76, 78, 79, 80, 83, 84, "…", 3176, 3176, 3182, 3182, 3182, 3182], "ζ = 1/4*": [8, 10, 18, 30, 32, 53, 53, 56, 63, 65, 70, 76, 78, 78, 81, 81, "…", 3176, 3176, 3182, 3182, 3182, 3182], "ζ = 1/2": [16, 16, 21, 21, 45, 45, 59, 59, 62, 62, 71, 71, 79, 79, 80, 80, 82, 82, 86, 86, 90, 90, 104, 104, 108, 108, 115, 115, 116, 116, "…", 3170, 3170, 3175, 3175, 3176, 3176, 3182, 3182, 3182, 3182]}}, "density_of_states": {"bin_width_cm-1": 200, "percent_of_modes": [25, 8, 13, 7, 8, 11, 11, 4, 4, 0, 0, 2, 0, 0, 0, 7]}, "mean_frequency_cm-1": 890, "mean_frequency_by_element_cm-1": {"K": 118, "C": 855, "O": 484, "N": 674, "H": 1661, "S": 654}, "debye_temperature_of_the_mean_frequency_K": 1708, "widest_gap_cm-1": 909, "branch_groups": [{"branches": 52, "range_cm-1": [0, 187], "kinetic_energy_percent": {"C": 23, "O": 23, "N": 23, "K": 23}}, {"branches": 4, "range_cm-1": [195, 203], "kinetic_energy_percent": {"O": 36, "N": 34, "C": 22}}, {"branches": 4, "range_cm-1": [249, 259], "kinetic_energy_percent": {"O": 34, "N": 31, "C": 26}}, {"branches": 4, "range_cm-1": [287, 293], "kinetic_energy_percent": {"O": 37, "N": 24, "C": 24, "S": 13}}, {"branches": 4, "range_cm-1": [349, 355], "kinetic_energy_percent": {"O": 47, "C": 27, "N": 20}}, {"branches": 4, "range_cm-1": [394, 398], "kinetic_energy_percent": {"C": 55, "O": 29}}, {"branches": 8, "range_cm-1": [417, 434], "kinetic_energy_percent": {"C": 60, "H": 18, "N": 12, "O": 11}}, {"branches": 4, "range_cm-1": [506, 514], "kinetic_energy_percent": {"C": 38, "O": 37, "H": 14}}, {"branches": 4, "range_cm-1": [526, 533], "kinetic_energy_percent": {"N": 44, "C": 34, "O": 16}}, {"branches": 4, "range_cm-1": [542, 545], "kinetic_energy_percent": {"N": 93}}, {"branches": 4, "range_cm-1": [552, 555], "kinetic_energy_percent": {"O": 61, "S": 20, "C": 12}}, {"branches": 4, "range_cm-1": [567, 574], "kinetic_energy_percent": {"O": 43, "C": 29, "S": 14, "H": 13}}, {"branches": 8, "range_cm-1": [640, 657], "kinetic_energy_percent": {"C": 53, "S": 18, "O": 15}}, {"branches": 4, "range_cm-1": [722, 728], "kinetic_energy_percent": {"C": 52, "N": 25}}, {"branches": 4, "range_cm-1": [742, 745], "kinetic_energy_percent": {"C": 72, "H": 12, "N": 11}}, {"branches": 12, "range_cm-1": [840, 874], "kinetic_energy_percent": {"H": 50, "C": 34, "N": 15}}, {"branches": 4, "range_cm-1": [978, 986], "kinetic_energy_percent": {"H": 77, "C": 23}}, {"branches": 4, "range_cm-1": [996, 1003], "kinetic_energy_percent": {"H": 75, "C": 25}}, {"branches": 4, "range_cm-1": [1020, 1023], "kinetic_energy_percent": {"C": 58, "O": 25, "H": 15}}, {"branches": 4, "range_cm-1": [1045, 1053], "kinetic_energy_percent": {"O": 53, "C": 23, "H": 16}}, {"branches": 8, "range_cm-1": [1123, 1139], "kinetic_energy_percent": {"C": 48, "H": 43}}, {"branches": 4, "range_cm-1": [1164, 1168], "kinetic_energy_percent": {"C": 51, "N": 25, "H": 20}}, {"branches": 12, "range_cm-1": [1194, 1250], "kinetic_energy_percent": {"O": 37, "S": 29, "H": 28}}, {"branches": 8, "range_cm-1": [1325, 1338], "kinetic_energy_percent": {"N": 40, "H": 40, "C": 20}}, {"branches": 4, "range_cm-1": [1359, 1361], "kinetic_energy_percent": {"C": 98}}, {"branches": 4, "range_cm-1": [1430, 1434], "kinetic_energy_percent": {"C": 72, "H": 28}}, {"branches": 4, "range_cm-1": [1514, 1519], "kinetic_energy_percent": {"C": 59, "H": 41}}, {"branches": 4, "range_cm-1": [1600, 1602], "kinetic_energy_percent": {"C": 93}}, {"branches": 4, "range_cm-1": [1616, 1619], "kinetic_energy_percent": {"C": 89, "H": 10}}, {"branches": 4, "range_cm-1": [2233, 2249], "kinetic_energy_percent": {"N": 100}}, {"branches": 4, "range_cm-1": [3158, 3159], "kinetic_energy_percent": {"H": 92}}, {"branches": 12, "range_cm-1": [3170, 3182], "kinetic_energy_percent": {"H": 92}}], "zero_point_energy_meV_per_atom": 165.5, "vibrational_free_energy_meV_per_atom": {"50 K": 165, "100 K": 164, "200 K": 156, "298 K": 145, "600 K": 85, "1000 K": -35}, "vibrational_entropy_J_per_K_mol_atoms": {"50 K": 1.6, "100 K": 4.5, "200 K": 9.5, "298 K": 13.6, "600 K": 23.9, "1000 K": 33.7}, "isochoric_heat_capacity_J_per_K_mol_atoms": {"50 K": 2.9, "100 K": 5.6, "200 K": 9.0, "298 K": 11.8, "600 K": 17.5, "1000 K": 20.9}, "isochoric_specific_heat_at_298_K_J_per_g_K": 0.893, "mean_on_site_force_constant_N_per_m": {"K": 37, "C": 768, "O": 368, "N": 745, "H": 228, "S": 1184}, "rms_displacement_along_one_axis_at_298_K_Å": null, "rms_displacement_along_one_axis_at_0_K_Å": null, "rms_displacement_by_axis_at_298_K_Å": null}, "ground_state": {"method": "r²SCAN+rVV10", "program": "dft", "energy_above_hull_meV_per_atom": 306, "magnetic_order": "none"}, "notes_on_the_results": {"notes": ["The mode of 16 cm⁻¹ at q = (0, 0, 1/2) is within the calculation's noise of zero, and so might be imaginary.", "The optical frequencies at Γ are without the shift of the longitudinal modes, which takes none above the highest.", "The zone's boundary is listed only where a wave doubles the cell. The softest mode there has 23% of its kinetic energy on C, 23% on O, 20% on N, 18% on K and 14% on S, and moves the atoms mostly along b.", "A mode at Γ or on the zone's boundary is too soft, beside the calculation's noise, to be sure of its frequency or that it's real, so the displacements are unsettled and may be far off, and the sums at 50 to 200 K are less sure than the rest."]}, "run_times": {"this_property": ["r²SCAN+rVV10 single point, 487 runs: from 15 s (72 atoms, 32 k-points) to 3.0 min (144 atoms, 16 k-points) on 16 vCPUs, summing to 8.7 h.", "r²SCAN DFPT permittivity and Born charges with their ground state (72 atoms, 12 k-points, further k-points of its own for the field's response): 50 s on 16 vCPUs (Intel Xeon).", "phonopy, phonon spectrum and thermal properties from given force constants (72 atoms): 20 s on 4 vCPUs (AMD EPYC).", "phonopy, phonon density of states from given force constants (72 atoms): 5 s on 4 vCPUs (AMD EPYC).", "phonopy, phonon dispersion from given force constants (72 atoms): 4 s on 4 vCPUs (AMD EPYC).", "Together these used 140 vCPU-hours."]}}